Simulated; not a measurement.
{"formula": "Ag3AuS2", "space_group": "R32", "property": "second-order optical susceptibility", "method": {"name": "r²SCAN perturbation theory to third order, for the electrons at low frequency with the ions held", "program": "The DFT code, with our own scripts for the figures over directions", "known_error": "In our tests on CdTe, ZnGeP₂, GaAs and ZnO, whose gaps in r²SCAN are under 1.5 eV, the largest entries were 1.2, 1.2, 1.35 and 3.2 times those measured with infrared light (ZnO's by Zu et al., arXiv:2304.14532), and a smaller entry was far rougher."}, "notes": ["The response has local fields but no excitons, and keeps r²SCAN's own gap, which is about 1.4 eV on its k-mesh, though a mesh can miss the band edges.", "d is half of χ⁽²⁾, in Voigt's notation with x along a and z along c. Symmetry, and Kleinman's at low frequency, gives the entries that aren't listed, and all change sign in the inverted crystal.", "A powder's d is Kurtz and Perry's root mean square over orientations, which ignores phase matching. The largest d is a size, without its sign.", "Miller's ratio is the powder's d over the cube of the mean linear susceptibility.", "The values leave out spin–orbit coupling.", "The remaining notes are on the crystal's structure and ground state.", "r²SCAN puts Cu's and Ag's filled d levels too high, so such a compound's gap is typically 0.6 to 1.1 eV too narrow, and can close."], "caution": "Some of these results are doubtful; see the notes after them.", "structure": {"cell": {"a": 7.599, "c": 8.558}, "sites": [["Ag", "9d", 0.6073, 0, 0], ["Au", "3a", 0, 0, 0], ["S", "6c", 0, 0, 0.2684]], "relaxed_in": "r²SCAN", "starting_structure": "a calculated one from the Alexandria database"}, "values": {"powder_d_pm_per_V": 19.4, "largest_d_with_pump_and_harmonic_polarised_alike_pm_per_V": 28.1, "light_polarised_for_that_d": "along a", "d_pm_per_V": {"d11": 28.1}, "refractive_indices_for_light_polarised": {"across c": 2.679, "along c": 2.811}, "miller_ratio_pm_per_V": 0.073}, "ground_state": {"method": "r²SCAN", "program": "dft", "energy_above_hull_meV_per_atom": 21, "magnetic_order": "none"}, "notes_on_the_results": {"notes": ["The k-points, the basis and the real-space grids leave an error of up to about 13% of the largest entry of χ⁽²⁾. That is the program's own bound, whose part from the k-points was 2 to 25 times the true error in our tests.", "The remaining notes are on the crystal's structure and ground state.", "Another structure of this formula, one from the Materials Project in space group I4_132, lies 15 meV per atom below the crystal."]}, "run_times": {"this_property": ["r²SCAN DFPT Raman tensors and χ⁽²⁾ with their ground state (6 atoms, 5×5×5 k-mesh, 8×8×8 k-mesh for the field's response in a reduced basis): 10 min on 16 vCPUs (Intel Xeon)."]}}